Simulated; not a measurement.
{"formula": "Ba3V2O8", "space_group": "R-3m", "property": "core-level binding energy in X-ray photoemission", "of": {"line": "Ba 3d5/2"}, "method": {"name": "HSE06 without the valence electrons' spin–orbit coupling, with a core electron taken out of one atom in a supercell of 52 atoms, and the valence electrons relaxed (ΔSCF)", "program": "dft", "known_error": "In our tests without moments, this calculation in HSE06 put 15 measured lines of elements past Ti too low by 0.4 to 2.8 eV, and in our runs it put the 3d lines of Ba and Cs about 5 eV below estimates that add r²SCAN's shift to the metal's measured line, so only differences between one element's crystals should be set against measurements."}, "notes": ["The hole leaves the supercell charged. The DFT code adds 0.60 eV for its periodic images, with the electrons' permittivity of 3.7 that it gives in r²SCAN.", "Counted from the valence band's top, an energy tells as much of that top as of the atom's charge, and a spectrum that is counted from the Fermi level would lie higher.", "The sites of Ba are numbered as the structure lists them, and a value without a site is the mean over its atoms.", "The energies are the calculation's own, with no measured line to set their scale. In the supercell, the DFT code's search for a lower state of the electrons was off. Satellites, vibrations and surfaces are left out.", "The remaining notes are on the crystal's structure and ground state.", "In our tests on thirteen oxides of pentavalent V, the gap in r²SCAN was from 13% narrower than the measured one to 30% wider, and more often wider."], "values": {"binding_energy_from_the_valence_band_top_eV": 772.94, "binding_energy_from_the_valence_band_top_by_site_eV": {"Ba1": 772.88, "Ba2": 772.97}, "counted_from": "the valence band's top"}, "structure": {"cell": {"a": 5.79, "c": 21.344}, "sites": [["Ba", "3a", 0, 0, 0], ["Ba", "6c", 0, 0, 0.2051], ["V", "6c", 0, 0, 0.4072], ["O", "6c", 0, 0, 0.3276], ["O", "18h", 0.161, 0.839, 0.5657]], "relaxed_in": "r²SCAN", "starting_structure": "a measured one from the Crystallography Open Database"}, "ground_state": {"method": "r²SCAN", "program": "dft", "energy_above_hull_meV_per_atom": 0, "magnetic_order": "none"}, "notes_on_the_results": {"notes": ["The same calculation in plain r²SCAN gives a mean of 776.56 eV. Part of that difference is the core's own, and alike in all of the element's crystals."]}, "run_times": {"this_property": ["HSE06 single point (13 atoms, 36 k-points): 12 s on 16 vCPUs (Intel Xeon).", "r²SCAN DFPT permittivity and Born charges with their ground state (13 atoms, 4×4×4 k-mesh, 4×4×4 k-mesh for the density and further k-points of its own for the field's response): 6 s on 16 vCPUs (AMD EPYC).", "pydefect, image-charge correction: 2 s on 4 vCPUs (Intel Xeon).", "HSE06 ΔSCF core-level binding energy from a ground state and a spin-polarised core-hole run, 2 runs (52 atoms, 9 k-points): 8.9 to 11 min each on 16 vCPUs (AMD EPYC).", "r²SCAN single point (13 atoms, 36 k-points): 5 s on 4 vCPUs (AMD EPYC).", "r²SCAN ΔSCF core-level binding energy from a ground state and a spin-polarised core-hole run, 2 runs (52 atoms, 9 k-points): 32 to 43 s each on 16 vCPUs (AMD EPYC).", "Together these used 5.6 vCPU-hours."]}}